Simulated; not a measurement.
{"formula": "Ca3Si2O7", "space_group": "Ima2", "property": "Seebeck coefficient against doping and temperature", "of": {"carriers": "holes"}, "method": {"name": "Boltzmann equation at a constant relaxation time, on HSE06's bands with spin–orbit coupling, as our own script fitted them to its levels and r²SCAN's", "program": "The DFT code and BoltzTraP2 26.3.1", "known_error": "In our only tests with gaps over 1 eV in r²SCAN, on three oxides and TiCoSb, whose gaps reach 2.2 eV, it fell short of all 14 measured coefficients, typically by a third. Our checks add no k-points between the lines that a note describes, so a value can occasionally be off by several times what they show, above all where many bands cross near an edge, as in a supercell."}, "notes": ["Each mass is that of one parabolic band with as many holes and the same conductivity or Seebeck coefficient.", "The values without an axis are for grains of all orientations side by side.", "While one sign of carrier conducts, the coefficient depends on how the relaxation time changes with energy, and not on its length. The second set of values has scattering in proportion to the density of states, which in doped crystals missed measurements by more, nearly always falling short, and sometimes had the wrong sign.", "Doping only moves the Fermi level in the static crystal's bands, which is crude at 10²¹ per cm³. Phonon drag and polarons are left out, and whether the crystal can be so doped or so heated isn't calculated.", "The remaining notes are on the crystal's structure and ground state.", "The gap in r²SCAN is typically 20 to 30% too narrow, by our tests."], "caution": "Some of these results are doubtful; see the notes after them.", "structure": {"cell": {"a": 21.97, "b": 5.084, "c": 11.436}, "sites": [["Ca", "4a", 0, 0, 0], ["Ca", "4b", 0.25, 0.0011, 0.2984], ["Ca", "8c", 0.1043, 0.5031, 0.23], ["Ca", "8c", 0.1682, 0.5032, 0.5231], ["Si", "4a", 0, 0, 0.2527], ["Si", "4b", 0.25, 0.5728, 0.1092], ["Si", "8c", 0.1004, 0.0588, 0.4204], ["O", "4b", 0.25, 0.2473, 0.6095], ["O", "4b", 0.25, 0.7078, 0.9779], ["O", "8c", 0.041, 0.1878, 0.3429], ["O", "8c", 0.0419, 0.6788, 0.6716], ["O", "8c", 0.0917, 0.1931, 0.5476], ["O", "8c", 0.0962, 0.7426, 0.4156], ["O", "8c", 0.1589, 0.1983, 0.3584], ["O", "8c", 0.1912, 0.7032, 0.176]], "relaxed_in": "r²SCAN", "starting_structure": "a measured one from the Crystallography Open Database"}, "values": {"net_doping_per_cm3": [1e+18, 1e+19, 1e+20, 1e+21], "seebeck_coefficient_microvolt_per_K": {"300 K": [736, 538, 340, 148], "600 K": [800, 602, 403, 207], "900 K": [842, 643, 445, 248]}, "seebeck_coefficient_with_scattering_by_density_of_states_microvolt_per_K": {"300 K": [698, 500, 305, 127], "600 K": [777, 579, 381, 186], "900 K": [817, 619, 421, 224]}, "seebeck_coefficient_by_axis_microvolt_per_K": {"a": {"300 K": [null, null, null, null], "600 K": [null, null, null, null], "900 K": [null, null, null, null]}, "b": {"300 K": [749, 551, 354, 170], "600 K": [833, 635, 437, 243], "900 K": [884, 686, 488, 292]}, "c": {"300 K": [734, 535, 338, 142], "600 K": [788, 590, 392, 193], "900 K": [826, 627, 429, 231]}}, "conductivity_over_relaxation_time_1e18_per_ohm_m_s": {"300 K": [0.0029, 0.029, 0.28, 2.4], "600 K": [0.0019, 0.019, 0.18, 1.7], "900 K": [0.0014, 0.014, 0.14, 1.3]}, "conductivity_over_relaxation_time_by_axis_1e18_per_ohm_m_s": {"a": {"300 K": [null, null, null, null], "600 K": [null, null, null, null], "900 K": [null, null, null, null]}, "b": {"300 K": [0.0021, 0.021, 0.21, 1.8], "600 K": [0.0017, 0.017, 0.17, 1.6], "900 K": [0.0015, 0.015, 0.15, 1.5]}, "c": {"300 K": [0.0016, 0.016, 0.16, 1.3], "600 K": [0.00097, 0.0097, 0.096, 0.86], "900 K": [0.00068, 0.0068, 0.067, 0.62]}}, "fermi_level_below_the_valence_band_top_eV": {"300 K": [-0.17, -0.11, -0.05, 0.02], "600 K": [-0.39, -0.27, -0.15, -0.02], "900 K": [-0.63, -0.45, -0.27, -0.09]}, "conductivity_mass_in_electron_masses": {"300 K": [9.8, 9.8, 10, 12], "600 K": [15, 15, 15, 17], "900 K": [20, 20, 20, 22]}, "seebeck_mass_in_electron_masses": {"300 K": [6.5, 6.5, 6.5, 6.0], "600 K": [5.4, 5.4, 5.3, 5.1], "900 K": [4.9, 4.9, 4.9, 4.8]}, "highest_power_factor_over_relaxation_time_1e10_W_per_m_K2_s": {"300 K": 5.5, "600 K": 7.2, "900 K": 8.0}, "doping_at_that_power_factor_per_cm3": {"300 K": 6e+20, "600 K": 1e+21, "900 K": 1e+21}, "seebeck_coefficient_at_that_power_factor_microvolt_per_K": {"300 K": 185, "600 K": 207, "900 K": 248}, "gap_of_these_bands_eV": 6.43}, "ground_state": {"method": "r²SCAN", "program": "dft", "energy_above_hull_meV_per_atom": 1, "magnetic_order": "none"}, "notes_on_the_results": {"notes": ["The holes are so heavy that they may hop rather than move in bands, which the calculation assumes.", "The bands are r²SCAN's, corrected by a fit to HSE06's own levels at 36 k-points. Near the edges the fit misses a point that is left out of it by about 2 meV, on average.", "The bands have a gap of 6.43 eV, against a gap of 5.35 eV in r²SCAN with spin–orbit coupling.", "Within 0.3 eV of their top, the valence bands have maxima at a point near k = (0, 0.25, 0) (2 valleys), at the zone-boundary point k = (0.5, 0.5, 0.5) (2 valleys, 0.05 eV lower), at the zone-boundary point k = (0, 0.5, 0.5) (one valley, 0.11 eV lower), at the zone-boundary point k = (0.5, 0.5, 0.5) (one valley, 0.14 eV lower) and further off at other points. Here k is in the reciprocal axes of the conventional cell. Valleys with a barrier of under 15 meV between them count as one. Where two bands cross, the interpolation can make the crossing look like a valley.", "The sums count the calculated bands' states within 1.2 eV of the band edges, with BoltzTraP2's limit on the Fermi function's argument (fd._FD_XMAX) set to 60. For the second set, our script finds the mean squared velocity at each energy in bins of 0.005 meV, on up to eight randomly shifted k-meshes.", "BoltzTraP2 interpolated the bands from 333 k-points that symmetry leaves distinct, and misses further points near the edges by about 2 meV. The crystal's lattice planes lie up to 11.0 Å apart, so each k-point near a band edge was put on a line of 16 across the zone, at right angles to those planes. As a check, the sums were repeated with lines of half as many, and with a Fourier series that is smoother from one line to the next, each time with other random shifts. That changes the given tables of Seebeck coefficients and conductivities by 5% or less, with a coefficient's size taken as at least 86 μV/K and at most 500. Any that it changes by over 5%, or doesn't give, is null, as is an axis's coefficient wherever its conductivity is. So is any mass or power factor that rests on one, or itself changes by over 10%, or whose best doping isn't settled.", "The highest power factor is sought among the dopings of 10¹⁷ to 10²¹ per cm³ that give the coefficient the carriers' own sign, and leave the Fermi level within 0.5 eV of the gap. At 600 and 900 K it is still rising at one of those limits."]}, "run_times": {"this_property": ["r²SCAN+SOC single point with band energies, 5 runs (48 atoms, 24 k-points): from 74 s (bands at 6 k-points) to 2.8 min (bands at 36 k-points) on 16 vCPUs (AMD EPYC), summing to 11 min.", "Gaussian-process model of a hybrid's correction to the bands, 3 runs: 2 s each on 4 vCPUs (Intel Xeon), summing to 6 s.", "HSE06+SOC single point with band energies, 5 runs (48 atoms, 15 k-points, bands at 6 k-points, light settings): 12 to 27 min each on 8 vCPUs (AMD EPYC), summing to 90 min.", "r²SCAN+SOC single point with band energies, 6 runs (48 atoms, 24 k-points): from 3.3 min to 6.4 min (both of those: bands at 44 k-points) on 16 vCPUs (Intel Xeon), summing to 25 min.", "BoltzTraP2, band interpolation and Boltzmann transport, 3 runs (48 atoms, 68 bands): from 48 s to 72 s (both of those: 333 irreducible k-points) on 4 vCPUs (AMD EPYC), summing to 2.9 min.", "BoltzTraP2, band interpolation and search for valleys (48 atoms, 68 bands, 77 irreducible k-points): 4 s on 4 vCPUs (AMD EPYC).", "Together these used 22 vCPU-hours."]}}